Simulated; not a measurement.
{"material": "amorphous SiO₂/largely crystalline HfO₂ with an oxide layer of V", "family": "dipole layers between amorphous silica and largely crystalline hafnia", "design": {"dopant": "V", "codopant": null, "share": 50}, "added_cations_1e14_per_cm2": {"V": 7.26}, "method": "Learned potentials made this structure. NEP89 quenched the two films, and PET-MAD relaxed them, and then, with every mass set to 25 u, melted the middle of the stack at 5000 K, held it at 3200 K for 4.5 ps, cooled it to 1400 K in 9 ps and then to 100 K, and relaxed it. r²SCAN at 500 eV (PAW, Γ point, dipole correction) then relaxed it for up to 12 steps, towards 0.12 eV/Å. Atoms tagged 0 stayed where the potentials put them, and those tagged 2 moved as one body. The undoped stacks' and crystalline oxides' values were calculated beforehand in the DFT code, with the same PAW files. A threshold shift is the vacuum step of a blank, which is the same stack with a layer of HfO₂, less this stack's.", "check_against_measurements": "This method missed its check: for six elements, differences between mean shifts were 0.32 V off, where 0.25 was allowed and predicting no change gives 0.44. That supports a large change's direction, and not its size. The other quantities are unchecked. No measured shift was compared for V.", "limits": "There is no silicon channel, gate metal or fixed charge, and the layer was put at the interface by hand. The potentials have no explicit long-range electrostatics. PET-MAD's energies favour large dipoles more than r²SCAN's do, so it probably exaggerates differences between layers. The slab's free faces can set its gap. The melt's height is fixed by an assumed volume for each oxide, which the added thickness mostly repeats.", "note": "This is one small glass. Its step scatters from glass to glass by 0.6 to 1.2 V, depending on the layer, so only the mean of many is a prediction. A state's shares are as the DFT code divides it among the atoms, and another division would give other shares.", "zero_of_the_shifts": "The blank only adds HfO₂ to HfO₂, which should shift nothing, yet its vacuum step lies 0.26 ± 0.05 V from that of the stack with no layer, for an unknown cause. So the zero of these shifts is unsure by about that much, and those from the blank were mostly more negative than the measured ones.", "threshold_shift_of_all_cells_V": {"mean": -0.254, "standard_error": 0.067, "cells": 125, "mean_from_the_stack_with_no_layer": 0.003}, "r2SCAN": {"vacuum_step_hafnia_less_silica_eV": -0.808, "slab_gap_eV": 1.646, "highest_filled_state_shares": {"Si": 0.0, "O": 0.95, "Hf": 0.05, "V": 0.0}, "lowest_empty_state_shares": {"Si": 0.0, "O": 0.24, "Hf": 0.03, "V": 0.73}, "threshold_shift_V": -0.353, "largest_force_left_eV_per_angstrom": 0.095, "dopants": {"V": {"effective_coordination_number": 3.81, "oxygen_bond_angstrom": 1.722, "share_of_its_oxygens_on_Si": 0.21, "share_of_its_oxygens_on_Hf": 0.55}}, "Si_O_Si_bridges": 46, "oxygens_on_one_Si": 5, "O_O_bonds": 0}, "structure_from_the_learned_potentials": {"cell_angstrom": [10.5, 10.5, 31.0], "elements": "Si Si O O Si O Si O Si Si O O O O O O Si O O Si O O Si O O O O O Si O O O O Si O O Si Si O O Si O Si Si O O Si Si O O O O O O Si O O O O O O O Si O O Si O Si Si O O Si O O O O O O Hf O Hf O O O Hf O O O O O O O Hf O O Hf O O O Hf O Hf Hf Hf Hf O Hf O Hf Hf O Hf O O O O O Hf O O Hf Hf O O Hf Hf O O O O O O O O O Hf Hf O O O Hf O Hf Hf O O V O O V O V O O O O O O O O V O V O O O O O O V V V", "tags": "0101000011100001110111100100111111100110000111000101011000111001111011102221111221112111112212221111212212212112212121122121211112111222112111121111111111111111111111111111", "positions_angstrom": [[4.026, 0.804, 6.429], [8.141, 3.732, 12.08], [7.85, 9.579, 5.583], [7.751, 6.608, 10.201], [6.425, 9.243, 6.341], [7.815, 1.216, 8.797], [9.622, 6.257, 6.258], [5.628, 2.714, 9.077], [4.773, 7.539, 11.26], [2.876, 2.504, 11.11], [1.13, 5.501, 11.981], [0.784, 2.546, 5.738], [5.471, 4.987, 5.79], [0.204, 5.222, 5.558], [9.85, 6.064, 7.877], [5.342, 7.653, 9.727], [6.934, 2.125, 9.822], [1.848, 9.799, 9.682], [6.724, 6.075, 7.851], [6.384, 6.436, 9.359], [10.439, 4.338, 9.995], [3.618, 3.81, 10.511], [0.454, 4.097, 11.536], [9.876, 7.841, 5.912], [8.093, 5.905, 5.749], [4.187, 8.447, 14.907], [2.8, 4.302, 5.678], [1.184, 4.244, 7.751], [7.551, 6.697, 11.82], [6.395, 1.193, 11.028], [1.51, 6.313, 9.465], [2.354, 1.807, 9.744], [7.349, 2.653, 13.015], [4.713, 4.017, 9.363], [5.66, 5.141, 9.98], [3.598, 0.368, 7.963], [8.024, 10.09, 8.707], [1.86, 6.589, 11.039], [5.98, 6.92, 12.143], [4.524, 2.376, 6.273], [1.084, 0.961, 6.042], [5.212, 10.276, 5.957], [9.383, 9.387, 6.153], [8.618, 9.424, 11.579], [9.704, 3.574, 12.386], [3.827, 1.675, 12.094], [1.238, 4.073, 6.139], [2.177, 0.593, 8.752], [4.113, 4.438, 7.93], [5.63, 0.772, 13.504], [6.049, 7.687, 5.942], [4.433, 8.934, 12.052], [2.629, 0.649, 5.561], [7.832, 9.443, 10.169], [6.914, 1.161, 12.551], [6.734, 9.429, 7.943], [9.28, 9.691, 7.758], [1.032, 0.646, 7.629], [7.796, 3.316, 10.533], [1.523, 2.948, 11.829], [1.264, 7.999, 11.493], [10.432, 10.447, 5.46], [4.257, 4.004, 6.373], [8.092, 0.062, 12.617], [7.854, 5.265, 12.481], [1.122, 9.532, 11.089], [10.062, 9.874, 11.058], [0.467, 5.274, 8.771], [4.152, 1.712, 13.759], [8.497, 7.95, 12.256], [1.639, 10.471, 12.29], [6.55, 6.152, 6.256], [5.387, 9.877, 24.728], [7.852, 8.458, 23.385], [2.837, 10.001, 24.841], [8.693, 5.108, 20.5], [8.968, 0.092, 19.898], [0.106, 1.097, 22.826], [2.379, 3.019, 19.556], [10.36, 10.028, 24.884], [9.688, 1.454, 24.531], [1.142, 8.786, 14.616], [0.074, 8.279, 22.734], [2.355, 7.773, 16.953], [9.455, 4.791, 24.398], [6.502, 3.183, 20.978], [7.178, 3.385, 17.124], [1.284, 6.724, 20.986], [3.175, 4.873, 19.433], [6.188, 1.284, 18.958], [2.948, 6.658, 24.769], [7.876, 4.606, 23.214], [2.552, 10.225, 19.327], [0.452, 3.117, 24.678], [8.321, 6.484, 24.859], [6.608, 10.062, 23.158], [3.728, 1.558, 19.12], [4.715, 1.995, 15.408], [5.29, 5.098, 22.751], [5.954, 5.176, 17.3], [5.416, 1.402, 22.922], [5.253, 8.493, 20.623], [4.092, 8.34, 24.279], [1.781, 3.113, 23.152], [5.144, 1.436, 20.791], [2.604, 8.367, 22.865], [1.493, 10.064, 23.235], [10.14, 8.392, 16.916], [4.143, 1.154, 24.532], [7.733, 6.639, 19.49], [0.206, 4.905, 22.887], [9.514, 8.133, 24.436], [0.261, 6.544, 24.74], [5.261, 8.47, 22.648], [2.682, 4.905, 22.924], [7.584, 6.236, 17.554], [5.669, 1.844, 25.54], [4.804, 4.932, 20.797], [3.927, 3.088, 21.078], [8.539, 3.064, 25.24], [6.818, 6.432, 23.342], [10.345, 1.239, 20.712], [7.927, 0.974, 23.81], [1.17, 1.222, 19.189], [4.211, 5.041, 24.433], [7.496, 10.331, 18.647], [1.179, 2.906, 21.128], [4.029, 6.832, 20.639], [1.613, 3.321, 17.692], [3.368, 3.118, 24.603], [3.938, 8.641, 18.961], [6.78, 8.478, 19.156], [6.128, 5.154, 19.324], [5.44, 6.87, 24.716], [2.622, 1.249, 23.01], [1.575, 6.568, 23.171], [4.338, 8.63, 16.89], [9.027, 2.6, 21.762], [5.9, 4.397, 25.22], [6.656, 6.871, 21.254], [4.796, 1.301, 17.318], [6.474, 10.271, 21.128], [2.796, 6.797, 18.889], [6.729, 2.911, 24.3], [1.076, 9.992, 21.105], [9.429, 7.739, 20.095], [8.176, 3.521, 20.689], [3.363, 0.308, 14.229], [1.398, 8.461, 19.236], [0.953, 4.671, 16.873], [6.454, 8.883, 13.888], [3.986, 3.867, 15.547], [8.947, 2.756, 19.225], [3.548, 3.256, 13.919], [1.027, 5.748, 18.152], [4.499, 3.478, 17.291], [9.841, 3.704, 16.661], [3.924, 10.244, 20.845], [5.863, 10.041, 17.039], [0.375, 6.103, 15.674], [0.427, 8.144, 20.692], [4.546, 6.652, 17.567], [4.977, 9.376, 13.686], [3.282, 10.421, 17.28], [5.216, 4.977, 15.325], [0.717, 0.998, 14.654], [8.512, 1.034, 17.211], [3.45, 6.63, 11.274], [2.512, 4.737, 15.891], [1.621, 10.363, 14.041], [0.804, 7.728, 16.049], [8.662, 2.718, 17.449]]}, "structure_after_r2SCAN": {"cell_angstrom": [10.5, 10.5, 31.0], "elements": "Si Si O O Si O Si O Si Si O O O O O O Si O O Si O O Si O O O O O Si O O O O Si O O Si Si O O Si O Si Si O O Si Si O O O O O O Si O O O O O O O Si O O Si O Si Si O O Si O O O O O O Hf O Hf O O O Hf O O O O O O O Hf O O Hf O O O Hf O Hf Hf Hf Hf O Hf O Hf Hf O Hf O O O O O Hf O O Hf Hf O O Hf Hf O O O O O O O O O Hf Hf O O O Hf O Hf Hf O O V O O V O V O O O O O O O O V O V O O O O O O V V V", "tags": "0101000011100001110111100100111111100110000111000101011000111001111011102221111221112111112212221111212212212112212121122121211112111222112111121111111111111111111111111111", "positions_angstrom": [[4.026, 0.804, 6.429], [8.149, 3.746, 12.077], [7.85, 9.579, 5.583], [7.742, 6.619, 10.202], [6.425, 9.243, 6.341], [7.815, 1.216, 8.797], [9.622, 6.257, 6.258], [5.628, 2.714, 9.077], [4.769, 7.569, 11.289], [2.88, 2.523, 11.117], [1.121, 5.525, 11.976], [0.784, 2.546, 5.738], [5.471, 4.987, 5.79], [0.204, 5.222, 5.558], [9.85, 6.064, 7.877], [5.343, 7.675, 9.753], [6.933, 2.125, 9.825], [1.842, 9.801, 9.686], [6.724, 6.075, 7.851], [6.372, 6.45, 9.36], [10.442, 4.336, 9.994], [3.606, 3.821, 10.489], [0.463, 4.115, 11.535], [9.876, 7.841, 5.912], [8.093, 5.905, 5.749], [4.198, 8.658, 15.028], [2.8, 4.302, 5.678], [1.184, 4.244, 7.751], [7.552, 6.712, 11.82], [6.392, 1.207, 11.047], [1.497, 6.324, 9.477], [2.356, 1.791, 9.77], [7.368, 2.674, 13.028], [4.717, 4.021, 9.36], [5.654, 5.151, 9.979], [3.598, 0.368, 7.963], [8.024, 10.09, 8.707], [1.868, 6.611, 11.046], [5.987, 6.951, 12.156], [4.524, 2.376, 6.273], [1.084, 0.961, 6.042], [5.212, 10.276, 5.957], [9.383, 9.387, 6.153], [8.617, 9.434, 11.587], [9.71, 3.598, 12.383], [3.84, 1.748, 12.137], [1.238, 4.073, 6.139], [2.177, 0.593, 8.752], [4.113, 4.438, 7.93], [5.639, 0.85, 13.557], [6.049, 7.687, 5.942], [4.41, 8.95, 12.11], [2.629, 0.649, 5.561], [7.84, 9.454, 10.174], [6.921, 1.189, 12.567], [6.734, 9.429, 7.943], [9.28, 9.691, 7.758], [1.032, 0.646, 7.629], [7.798, 3.313, 10.537], [1.536, 2.975, 11.848], [1.302, 8.028, 11.521], [10.432, 10.447, 5.46], [4.257, 4.004, 6.373], [8.077, 0.07, 12.627], [7.849, 5.277, 12.472], [1.135, 9.556, 11.109], [10.068, 9.875, 11.089], [0.467, 5.274, 8.771], [4.187, 1.839, 13.799], [8.498, 7.961, 12.263], [1.651, 10.529, 12.284], [6.55, 6.152, 6.256], [5.204, 10.156, 24.938], [7.67, 8.737, 23.595], [2.654, 10.28, 25.051], [8.561, 5.402, 20.702], [8.836, 0.448, 20.029], [-0.076, 1.388, 23.024], [2.293, 3.294, 19.771], [10.177, 10.308, 25.094], [9.506, 1.733, 24.741], [1.089, 9.031, 14.707], [-0.111, 8.56, 22.937], [2.304, 8.108, 17.084], [9.273, 5.071, 24.608], [6.367, 3.472, 21.106], [7.19, 3.734, 17.226], [1.06, 6.961, 21.238], [3.13, 5.129, 19.575], [6.108, 1.526, 19.119], [2.766, 6.938, 24.979], [7.694, 4.885, 23.424], [2.466, 10.486, 19.469], [0.27, 3.396, 24.888], [8.139, 6.763, 25.069], [6.426, 10.342, 23.368], [3.658, 1.853, 19.286], [4.665, 2.147, 15.495], [5.113, 5.381, 22.944], [5.915, 5.472, 17.421], [5.234, 1.681, 23.132], [5.144, 8.778, 20.808], [3.909, 8.62, 24.489], [1.599, 3.392, 23.362], [5.031, 1.711, 20.966], [2.422, 8.647, 23.075], [1.31, 10.343, 23.445], [10.08, 8.58, 17.004], [3.961, 1.433, 24.742], [7.621, 6.943, 19.671], [0.024, 5.167, 23.102], [9.331, 8.412, 24.646], [0.079, 6.823, 24.95], [5.086, 8.736, 22.845], [2.499, 5.185, 23.134], [7.506, 6.573, 17.729], [5.487, 2.124, 25.75], [4.714, 5.222, 20.962], [3.807, 3.371, 21.276], [8.356, 3.343, 25.45], [6.635, 6.712, 23.552], [10.245, 1.515, 20.902], [7.745, 1.253, 24.02], [1.097, 1.495, 19.392], [4.028, 5.32, 24.643], [7.426, 10.616, 18.729], [1.045, 3.188, 21.314], [3.901, 7.116, 20.776], [1.666, 3.559, 17.834], [3.185, 3.397, 24.812], [3.914, 8.941, 19.09], [6.702, 8.787, 19.36], [6.03, 5.435, 19.45], [5.258, 7.149, 24.926], [2.439, 1.529, 23.22], [1.392, 6.847, 23.381], [4.265, 8.941, 17.014], [8.869, 2.88, 21.875], [5.717, 4.676, 25.43], [6.497, 7.13, 21.423], [4.714, 1.583, 17.471], [6.312, 10.554, 21.354], [2.781, 7.058, 18.981], [6.546, 3.19, 24.51], [0.911, 10.251, 21.298], [9.328, 8.06, 20.236], [8.047, 3.808, 20.791], [3.326, 0.48, 14.273], [1.391, 8.676, 19.468], [0.999, 4.857, 16.952], [6.429, 8.928, 13.894], [4.049, 4.056, 15.556], [8.866, 3.118, 19.32], [3.798, 3.458, 13.873], [1.082, 5.986, 18.197], [4.515, 3.707, 17.332], [9.887, 3.924, 16.757], [3.775, 10.528, 21.011], [5.796, 10.33, 17.152], [0.456, 6.332, 15.753], [0.32, 8.41, 20.894], [4.479, 6.936, 17.679], [4.969, 9.468, 13.725], [3.204, 10.714, 17.425], [5.218, 5.249, 15.437], [0.703, 1.256, 14.553], [8.454, 1.331, 17.331], [3.46, 6.639, 11.278], [2.499, 4.782, 15.862], [1.593, 10.559, 14.042], [0.781, 7.967, 16.148], [8.647, 3.012, 17.551]]}, "run_times": ["melt and quench of 2 cells with the learned potential PET-MAD, 64 runs (172 atoms): 2,081 to 5,936 s each on 4 vCPUs (AMD EPYC, Intel Xeon).", "r²SCAN relaxation, 128 runs (172 atoms): 104 to 733 s each on 16 vCPUs (AMD EPYC, Intel Xeon).", "HSE06 single point, 4 runs (172 atoms): 557 to 805 s each on 16 vCPUs (AMD EPYC)."]}